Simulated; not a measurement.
{"series": "Responses to fields and strains: Fluorite oxides with 4 Ho on cation sites and 2 anion vacancies, in a cell of 32 formula units, stress-free", "what_changes": "the host", "about": "These values are gathered from the members' own records, and the series may have further members that aren't given here. A pair of members is compared in the methods that have both. The methods disagree on it if two put it in opposite orders, each by more than any stated margin, and it's otherwise too close to tell if one is within that margin. Signs are counted likewise. A percentage is null where the mean size is within the margin. Agreement between methods doesn't show that they're right.", "quantities": [{"quantity": "the polar phase's mean static permittivity", "methods_and_checks": ["DFT, for one domain at 0 K, from structures that the learned potential PET-MAD proposed. Each functional has its own relaxations. Against measurements, the static permittivity of stress-free cells in r²SCAN+rVV10 had errors of −31 to +145% (8 values) in HfO2 and its alloys and −11 to +27% (6 values) in ZrO2 and its alloys."], "members": [{"member": "Hf0.5Zr0.5O2", "r²SCAN+rVV10": 24.1, "r²SCAN": 24.7, "PBEsol": 25.7, "LDA": 24.9, "HSE06": 24.0}, {"member": "HfO2", "r²SCAN+rVV10": 21.9, "r²SCAN": 22.2, "PBEsol": 23.5, "LDA": 22.6, "HSE06": 21.7}, {"member": "ZrO2", "note": "Its own record lists a doubt. Of two searches for the stress-free polar phase, before any neutral vacancy was added, the less distorted cell was kept, which lay 14% of the way to another phase or variant. The other, at 28%, was 19 meV per formula unit lower in r²SCAN+rVV10.", "r²SCAN+rVV10": 25.5, "r²SCAN": 25.9, "PBEsol": 26.5, "LDA": 27.0, "HSE06": 25.0}], "agreement": {"margin": 0.2, "all methods": {"on_each_member's_sign": {"agree": 3, "disagree": 0}, "on_each_pair's_order": {"agree": 3, "disagree": 0}}, "r²SCAN against r²SCAN+rVV10": {"on_each_member's_sign": {"agree": 3, "disagree": 0}, "on_each_pair's_order": {"agree": 3, "disagree": 0}, "mean_difference": 0.433, "mean_absolute_difference_as_percent_of_the_mean_size": 1.8, "mean_absolute_difference_in_changes_between_members_as_percent_of_their_mean_size": 8.3}, "PBEsol against r²SCAN+rVV10": {"on_each_member's_sign": {"agree": 3, "disagree": 0}, "on_each_pair's_order": {"agree": 3, "disagree": 0}, "mean_difference": 1.4, "mean_absolute_difference_as_percent_of_the_mean_size": 5.9, "mean_absolute_difference_in_changes_between_members_as_percent_of_their_mean_size": 16.7}, "LDA against r²SCAN+rVV10": {"on_each_member's_sign": {"agree": 3, "disagree": 0}, "on_each_pair's_order": {"agree": 3, "disagree": 0}, "mean_difference": 1.0, "mean_absolute_difference_as_percent_of_the_mean_size": 4.2, "mean_absolute_difference_in_changes_between_members_as_percent_of_their_mean_size": 22.2}, "HSE06 against r²SCAN+rVV10": {"on_each_member's_sign": {"agree": 3, "disagree": 0}, "on_each_pair's_order": {"agree": 3, "disagree": 0}, "mean_difference": -0.267, "mean_absolute_difference_as_percent_of_the_mean_size": 1.1, "mean_absolute_difference_in_changes_between_members_as_percent_of_their_mean_size": 11.1}}}, {"quantity": "the polar phase's e33, in C/m²", "methods_and_checks": ["DFT, for one domain at 0 K, from structures that the learned potential PET-MAD proposed. Each functional has its own relaxations. Signs are for an axis along the polarisation, as counted from the fluorite structure. This quantity wasn't checked against measurements in HfO2 or ZrO2."], "members": [{"member": "Hf0.5Zr0.5O2", "r²SCAN": -0.56, "PBEsol": -0.63, "LDA": -0.8, "HSE06": -0.47}, {"member": "HfO2", "r²SCAN": -0.68, "PBEsol": -0.62, "LDA": -0.8, "HSE06": -0.62}, {"member": "ZrO2", "note": "Its own record lists a doubt. Of two searches for the stress-free polar phase, before any neutral vacancy was added, the less distorted cell was kept, which lay 14% of the way to another phase or variant. The other, at 28%, was 19 meV per formula unit lower in r²SCAN+rVV10.", "r²SCAN": -0.88, "PBEsol": -1.01, "LDA": -1.12, "HSE06": -0.78}]}, {"quantity": "the polar phase's d33 with its plane clamped, in pm/V", "methods_and_checks": ["DFT, for one domain at 0 K, from structures that the learned potential PET-MAD proposed. Each functional has its own relaxations. Signs are for an axis along the polarisation, as counted from the fluorite structure. This quantity wasn't checked against measurements in HfO2 or ZrO2."], "members": [{"member": "Hf0.5Zr0.5O2", "r²SCAN": -1.29, "PBEsol": -1.52, "LDA": -1.89, "HSE06": -1.0}, {"member": "HfO2", "r²SCAN": -1.63, "PBEsol": -1.35, "LDA": -1.84, "HSE06": -1.39}, {"member": "ZrO2", "note": "Its own record lists a doubt. Of two searches for the stress-free polar phase, before any neutral vacancy was added, the less distorted cell was kept, which lay 14% of the way to another phase or variant. The other, at 28%, was 19 meV per formula unit lower in r²SCAN+rVV10.", "r²SCAN": -2.35, "PBEsol": -2.78, "LDA": -2.88, "HSE06": -2.03}]}, {"quantity": "the tetragonal phase's mean static permittivity", "methods_and_checks": ["DFT, for one domain at 0 K, from structures that the learned potential PET-MAD proposed. Each functional has its own relaxations. Against measurements, the static permittivity of stress-free cells in r²SCAN+rVV10 had errors of −31 to +145% (8 values) in HfO2 and its alloys and −11 to +27% (6 values) in ZrO2 and its alloys."], "members": [{"member": "Hf0.5Zr0.5O2", "note": "In r²SCAN, PBEsol and HSE06 the tetragonal cell has distorted with the cell's own period, and only 67 to 76% of the Hf and Zr that could have eight bonds keep them. That can halve its permittivity.", "r²SCAN+rVV10": 32.9, "r²SCAN": 38.7, "PBEsol": 35.5, "LDA": 31.1, "HSE06": 33.6}, {"member": "HfO2", "note": "In every method the tetragonal cell has distorted with the cell's own period, and only 57 to 71% of the Hf and Zr that could have eight bonds keep them. That can halve its permittivity. In r²SCAN+rVV10 the tetragonal cell would deform if it were wholly free, so its permittivity is only that of a held cell. The other methods weren't tested for that.", "PBEsol": 30.2, "LDA": 31.8, "HSE06": 35.5}, {"member": "ZrO2", "r²SCAN+rVV10": 35.0, "r²SCAN": 35.7, "PBEsol": 38.9, "LDA": 32.4, "HSE06": 33.9}]}, {"quantity": "the monoclinic phase's mean static permittivity", "methods_and_checks": ["DFT, for one domain at 0 K, from structures that the learned potential PET-MAD proposed. Each functional has its own relaxations. Against measurements, the static permittivity of stress-free cells in r²SCAN+rVV10 had errors of −31 to +145% (8 values) in HfO2 and its alloys and −11 to +27% (6 values) in ZrO2 and its alloys."], "members": [{"member": "Hf0.5Zr0.5O2", "r²SCAN+rVV10": 18.1, "r²SCAN": 18.6, "PBEsol": 19.0, "LDA": 18.0, "HSE06": 17.9}, {"member": "HfO2", "r²SCAN+rVV10": 17.1, "r²SCAN": 17.5, "PBEsol": 18.0, "LDA": 17.2, "HSE06": 16.8}, {"member": "ZrO2", "r²SCAN+rVV10": 19.3, "r²SCAN": 19.8, "PBEsol": 20.2, "LDA": 19.0, "HSE06": 19.1}], "agreement": {"margin": 0.2, "all methods": {"on_each_member's_sign": {"agree": 3, "disagree": 0}, "on_each_pair's_order": {"agree": 3, "disagree": 0}}, "r²SCAN against r²SCAN+rVV10": {"on_each_member's_sign": {"agree": 3, "disagree": 0}, "on_each_pair's_order": {"agree": 3, "disagree": 0}, "mean_difference": 0.467, "mean_absolute_difference_as_percent_of_the_mean_size": 2.6, "mean_absolute_difference_in_changes_between_members_as_percent_of_their_mean_size": 4.5}, "PBEsol against r²SCAN+rVV10": {"on_each_member's_sign": {"agree": 3, "disagree": 0}, "on_each_pair's_order": {"agree": 3, "disagree": 0}, "mean_difference": 0.9, "mean_absolute_difference_as_percent_of_the_mean_size": 5.0, "mean_absolute_difference_in_changes_between_members_as_percent_of_their_mean_size": 0.0}, "LDA against r²SCAN+rVV10": {"on_each_member's_sign": {"agree": 3, "disagree": 0}, "on_each_pair's_order": {"agree": 3, "disagree": 0}, "mean_difference": -0.1, "mean_absolute_difference_as_percent_of_the_mean_size": 0.9, "mean_absolute_difference_in_changes_between_members_as_percent_of_their_mean_size": 18.2}, "HSE06 against r²SCAN+rVV10": {"on_each_member's_sign": {"agree": 3, "disagree": 0}, "on_each_pair's_order": {"agree": 3, "disagree": 0}, "mean_difference": -0.233, "mean_absolute_difference_as_percent_of_the_mean_size": 1.3, "mean_absolute_difference_in_changes_between_members_as_percent_of_their_mean_size": 4.5}}}]}